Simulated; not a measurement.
{"formula": "AgInGeS4", "space_group": "I-4", "property": "band gap", "method": {"name": "HSE06, without phonons or spin–orbit coupling, but for the values that name the coupling", "program": "dft", "known_error": "In our tests on 80 compounds of Cu or Ag, HSE06 missed the measured gap by 0.35 eV on average, and was usually too narrow."}, "notes": ["HSE06's band edges were sought on its k-mesh, at points where the ground state's bands lie at or near their edges, and where its own levels pointed to a narrower gap. So a place that symmetry doesn't fix is usually taken from those bands, and is only rough.", "Coordinates of k are in the reciprocal axes of the conventional cell."], "structure": {"cell": {"a": 5.607, "c": 10.465}, "sites": [["Ag", "2a", 0, 0, 0], ["In", "2c", 0, 0.5, 0.25], ["Ge", "2b", 0, 0, 0.5], ["S", "8g", 0.2065, 0.2424, 0.6277]], "relaxed_in": "r²SCAN", "starting_structure": "a calculated one, made by putting other elements into a structure from the Materials Project or the Crystallography Open Database and relaxing it with the learned potential PET-OMat"}, "values": {"band_gap_eV": 2.6, "gap_type": "indirect, but nearly direct", "valence_top_at": "near k = (0.04, 0.62, 0)", "conduction_bottom_at": "Γ", "least_direct_gap_eV": 2.62, "least_direct_gap_at": "Γ", "band_gap_with_spin_orbit_eV": 2.59}, "ground_state": {"method": "r²SCAN", "program": "dft", "energy_above_hull_meV_per_atom": 0, "band_gap_eV": 1.9, "magnetic_order": "none"}, "notes_on_the_results": {"notes": ["The gap with spin–orbit coupling is HSE06's, less the 0.01 eV that the coupling takes from the gap in r²SCAN on this structure."]}, "run_times": {"this_property": ["HSE06 single point with band energies (7 atoms, 4×4×4 k-mesh, bands at 1 k-point): 24 s on 16 vCPUs (AMD EPYC).", "r²SCAN+SOC single point with band energies (7 atoms, 4×4×4 k-mesh, with a search for the band edges over many further k-points): 17 s on 16 vCPUs (AMD EPYC).", "Together these used 11 vCPU-minutes.", "Of these, the runs added for a study of the band edges with spin–orbit coupling (methods run: r²SCAN+SOC) used 4.5 vCPU-minutes.", "A calculation may also rest on runs that weren't added for it."]}}